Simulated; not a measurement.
{"formula": "Pd2IrTe6", "space_group": "C2/m", "property": "Bader charges", "method": {"name": "r²SCAN+rVV10, with Bader's analysis of the density", "program": "our DFT code", "known_error": "In our tests on over 100 crystals, our DFT code's and VASP's mean charges of an element differed by 0.01 e in the median, and by about 0.3 e at most, in perchlorates, where our DFT code's match a calculation with all the electrons."}, "notes": ["Sites are numbered by element in the order of the structure's list, and are given only where an element's atoms differ by 0.05 e or more.", "A Bader charge is not an oxidation state: in a salt it's usually smaller, and in an alloy it also counts how the atoms share the space.", "Our own script averages the atoms' charges, and gives any maximum of the density on a bond between two like atoms of a non-metal or metalloid to those atoms.", "Electrons between the atoms, as in an electride, count as an atom's unless the density has a maximum there.", "The values leave out spin–orbit coupling."], "structure": {"cell": {"a": 17.446, "b": 4.036, "c": 6.92, "beta": 98.64}, "sites": [["Pd", "4i", 0.333, 0, 0.6702], ["Ir", "2a", 0, 0, 0], ["Te", "4i", 0.1528, 0, 0.0668], ["Te", "4i", 0.1775, 0, 0.5926], ["Te", "4i", 0.4876, 0, 0.7469]], "relaxed_in": "r²SCAN+rVV10", "starting_structure": "a calculated one from the Alexandria database"}, "values": {"mean_charges_e": {"Pd": -0.16, "Ir": -0.39, "Te": 0.12}, "charges_of_unlike_sites_e": {"Te1": 0.12, "Te2": 0.06, "Te3": 0.17}, "mean_basin_volumes_Å3": {"Pd": 18.0, "Ir": 20.2, "Te": 30.8}}, "ground_state": {"method": "r²SCAN+rVV10", "program": "our DFT code", "energy_above_hull_meV_per_atom": 72, "magnetic_order": "none"}, "notes_on_the_results": {"notes": ["The remaining notes are on the crystal's structure and ground state.", "The crystal lies 72 meV per atom above another structure of this formula, one built by analogy with a form of Pd₂AuTe₆, in space group P-31m."]}, "run_times": {"this_property": ["Our DFT code, r²SCAN+rVV10 single point with Bader charges (9 atoms, 392 k-points): 35 s on 16 vCPUs (Intel Xeon)."]}}